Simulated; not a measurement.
{"formula": "MgZn2Se3", "space_group": "Cc", "property": "point defect", "of": {"defect": "Yb on Zn's site", "site": ["Zn", "4a", 0.0007, 0.2527, 0.5005]}, "method": {"name": "r²SCAN supercell at one k-point, searched from several starting structures in PBEsol, corrected for its size, and set against HSE06's band edges", "program": "VASP 6.6.1, with our DFT code for the band edges and the permittivity, and pydefect 0.10.1 for the correction", "known_error": "Levels of a 4f shell weren't checked against measurement, but in r²SCAN Eu's lay 1.1 and 2.9 eV nearer the valence band, in two crystals, than an empirical model of spectra puts them; formation energies were 0.5 eV off for Schottky and Frenkel pairs, nearly all in halides, and a like calculation of neutral oxygen vacancies was 0.8 eV off."}, "notes": ["An electron that might trap itself beside it wasn't sought. Only the nearest neighbours are listed, so longer bonds may be left out.", "The remaining notes are on the crystal's structure and ground state.", "The gap in r²SCAN is typically 20 to 30% too narrow, by our tests."], "caution": "Some of these results are doubtful; see the notes after them.", "structure": {"cell": {"a": 7.051, "b": 12.238, "c": 7.042, "beta": 109.34}, "sites": [["Mg", "4a", 0, 0.0856, 0], ["Zn", "4a", 0.0007, 0.2527, 0.5005], ["Zn", "4a", 0.0019, 0.4172, 0.0005], ["Se", "4a", 0.37, 0.411, 0.1162], ["Se", "4a", 0.3714, 0.2432, 0.629], ["Se", "4a", 0.3861, 0.0824, 0.1296]], "relaxed_in": "r²SCAN", "starting_structure": "a calculated one from the Alexandria database"}, "values": {"stable_charges": null, "transition_levels": null, "formation_energy_with_fermi_level_at_valence_band_top_eV": null, "formation_energy_with_fermi_level_in_mid_gap_eV": null}, "ground_state": {"method": "r²SCAN", "program": "our DFT code", "energy_above_hull_meV_per_atom": 13, "magnetic_order": "none"}, "notes_on_the_results": {"notes": ["Charges from +2 to −2 were calculated, in a supercell of 48 atoms whose images lie 10.8 Å apart. There, at one mean-value k-point, away from Γ, VASP relaxed 16 defect structures with PBEsol, and then, with r²SCAN, the best at each charge that the defect held. A relaxation stops, often at its first step in the second functional, once it is predicted to gain under 4 meV more in the first or 8 meV in the second, and that gain is counted. One that runs out of steps may have up to 50 meV left. The size correction (after Kumagai and Oba) uses a static permittivity of 8.4 to 8.5 by axis. Of two sites it is on the one that is lowest at a charge of 0, by 0.03 eV in PBEsol. Its other charges were started only there, and on another site its levels may differ.", "The band edges are HSE06's, by our DFT code, 2.8 eV apart. Aligned by the mean electrostatic potential, HSE06's valence-band top lies 0.34 eV below r²SCAN's, and its conduction-band bottom 0.14 eV above r²SCAN's, whose gap is 2.31 eV with the supercell's settings. Unless it is said below, a deep level stays put while those edges move, so its depth changes by that edge's shift.", "The defect's levels aren't settled, since at a charge of +2 and +1 a run didn't finish or didn't settle.", "The study goes on without counting those runs of the defect, so none of the numbers below is settled. That leaves no calculated state at a charge of +2, though one there may be stable. It may lie far lower, so any formation energy below may be far too high, and any charge beyond those that were calculated is a guess. As the Fermi level rises through the gap, the defect's charge goes from +1 to 0. (+1/0) lies 2.72 eV above the valence-band top and 0.06 eV below the conduction-band bottom: its hole traps itself on a single Yb (one with 4 Se neighbours). That comes from the closed shell's own orbital, counted from the band edge, which avoids the self-interaction that spreads such a carrier. This level moves with that edge, so HSE06's shift is no part of its depth.", "At a charge of 0, it has 4 Se at 2.73 Å, where Zn had 4 Se at 2.46 Å. At a charge of +1 the defect has the trapped hole. 100% of its orbital is on one Yb. The Yb's 4 bonds to Se, of 2.73 Å, change by between −0.01 and +0.03 Å.", "Formation energy, not settled: −0.04 eV with the Fermi level in mid-gap (−1.43 eV at the valence-band top and 1.29 eV at the conduction-band bottom), under the conditions of growth that favour the defect most, with chemical potentials, counted from the elements at 0 K, of −2.83 eV for Yb and 0.00 eV for Zn, in equilibrium with solid ZnSe from the Materials Project and solid YbSe from the Materials Project. Where the energy is below zero, the defect would form until it had moved the Fermi level. These energies put the crystal 13 meV per atom above its competing phases of other formulas, which is within the functional's error, so it is taken as level with them, which narrows the chemical potentials' range or fixes them.", "At a charge of +2 and +1 at least one starting structure didn't settle, or rearranged the whole cell, and is left out. Where Yb has a partly filled d or f shell, its levels are less sure, since r²SCAN misplaces such a shell. Spin–orbit coupling is left out, though it is strong in the f shell of Yb."]}, "run_times": {"this_property": ["Our DFT code, r²SCAN single point (12 atoms, 36 k-points): 13 s on 4 vCPUs (AMD EPYC).", "Our DFT code, HSE06 single point (12 atoms, 36 k-points): 69 s on 16 vCPUs (AMD EPYC).", "Our DFT code, r²SCAN single point with band energies (12 atoms, 4×4×4 k-mesh, bands at 4 k-points): 18 s on 4 vCPUs (AMD EPYC).", "Our DFT code, r²SCAN DFPT Γ-point phonons, permittivity and Born charges with their ground state (12 atoms, 60 k-points, 5×5×5 k-mesh for the density and further k-points of its own for the field's response): 1.8 min on 16 vCPUs (AMD EPYC).", "pydefect, finite-size charge corrections, 16 runs: 2 to 4 s each on 4 vCPUs (AMD EPYC), summing to 43 s.", "Its runs, timed or not, include those on the perfect crystal, and any on an element, but not those behind its hull of competing phases."]}}